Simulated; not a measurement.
{"formula": "MnFeAl", "space_group": "P4/nmm", "property": "magnetic ground state among collinear orders", "method": {"name": "r²SCAN", "program": "dft", "known_error": "On metals of V to Ni other than oxides and halides in our tests, it told rightly whether a magnet has a net moment or is an antiferromagnet in 82 of 96, made strong magnets' net moments 14% too large on average, and gave moments to 13 of 22 that have no magnetic order. Its competing phases and elements may have used one too. Put on one zero, their energies agreed within 0.13 meV per atom in nine of ten, but about one magnetic run in fifty ended in another state."}, "notes": ["The moments are spins alone, and a site's is that within a sphere whose radius is about 0.4 of its atom's shortest bond.", "r²SCAN puts the magnetic metals Cr, Fe and Co too low in energy beside many of their compounds, so one that has been made can seem unstable, most of all where that element is among its competing phases.", "r²SCAN can give a metal moments that are too large, or that the real one lacks, and can choose the wrong order.", "r²SCAN's large moments on Mn made several metals' volumes over 5% too large in our tests."], "caution": "Some of these results are doubtful; see the notes after them.", "values": {"magnetic_order": "antiferromagnetic", "kind_of_order_is_decided_in_this_method": true, "net_moment_μB_per_formula_unit": 0.0, "site_moments_μB": {"Mn": [3.55, -3.55], "Fe": [2.59, -2.59], "Al": [0.11, -0.11]}, "list_of_orders": [{"order": "the ground state's order (spins opposed in none of the Fe–Fe pairs at 2.45 Å, all of the Mn–Mn pairs at 2.61 Å and none of the Fe–Mn pairs at 3.08 Å)", "energy_meV_per_magnetic_atom": -15.7}, {"order": "parallel spins", "energy_meV_per_magnetic_atom": 0}, {"order": "Fe opposed to Mn (spins opposed in none of the Fe–Fe pairs at 2.45 Å, none of the Mn–Mn pairs at 2.61 Å and all of the Fe–Mn pairs at 3.08 Å)", "energy_meV_per_magnetic_atom": 74}, {"order": "spins opposed in all of the Fe–Fe pairs at 2.45 Å, none of the Mn–Mn pairs at 2.61 Å and none of the Fe–Mn pairs at 3.08 Å", "energy_meV_per_magnetic_atom": 285}]}, "structure": {"origin_choice": 2, "cell": {"a": 3.005, "c": 8.894}, "sites": [["Mn", "2c", 0.25, 0.25, 0.0848], ["Fe", "2c", 0.25, 0.25, 0.4309], ["Al", "2c", 0.25, 0.25, 0.7292]], "relaxed_in": "r²SCAN", "starting_structure": "a calculated one from the Alexandria database"}, "ground_state": {"method": "r²SCAN", "program": "dft", "energy_above_hull_meV_per_atom": 45}, "notes_on_the_results": {"notes": ["By their coarse meshes of k-points, the list's energies can be several meV off.", "Spins are parallel out to 2.45 Å, and opposed in all of the Mn–Mn pairs at 2.61 Å and in none of the Fe–Fe pairs at 3.01 Å.", "This is the lowest state found from 32 collinear starts. The list's distances and energies, per Mn or Fe atom, are from rougher runs with fewer k-points, on one structure close to the final one. With the two compared states relaxed and with the full k-points, this state lies 4.9 meV per Mn or Fe atom below parallel spins. The list leaves out further states, from +144 up."]}}